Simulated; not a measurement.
{"formula": "RbPbCrF6", "space_group": "P3", "property": "magnetocrystalline anisotropy and orbital moments", "method": {"name": "r²SCAN with spin–orbit coupling, in the projected form, by second variation", "program": "dft", "known_error": "On insulators with first-row d³ or high-spin d⁵ ions in our tests, it missed the measured anisotropy by up to 0.35 meV per magnetic atom. On eight of those in the DFT code, second variation missed by up to 0.13 meV, which was half of that crystal's measured value, and gave the wrong sign for one with a tiny anisotropy. r²SCAN has no unique form for spins that can tilt. On 60 random magnets with small cells, in the DFT code but with older PAW data and coarser k-meshes, the spin–orbit part in its multicollinear form, which we trust less, differed from the projected form's by a median of 21%, and had the other sign for 6. In the projected form, second variation came within 10% of self-consistent runs for 56 of the 58 of those that had both."}, "notes": ["These values belong to the calculated collinear order, which may well not be the real one, and another order would have others.", "With so heavy an element, second variation can be a third off a self-consistent result.", "The anisotropy is for 0 K, and includes the dipolar energy. We haven't tested the orbital moments against measurements.", "The remaining notes are on the crystal's structure and ground state.", "In our tests on five chlorides and bromides, the gap in r²SCAN with a U was up to 1.5 eV too narrow. We have tested no fluoride, whose gap may be several eV too narrow.", "With spin–orbit coupling a gap in r²SCAN+U is usually too narrow, so it needn't be nearer the real one than the gap without.", "r²SCAN+U can choose the wrong magnetic order, or give one to a crystal that really has none."], "caution": "Some of these results are doubtful; see the notes after them.", "values": {"anisotropy_constant_MJ_per_m3": 0.048, "anisotropy_energy_meV_per_magnetic_atom": 0.041, "easy_axis": "c", "direction_is_clear_of_the_known_error": false, "spin_magnetisation_T": 0.25, "orbital_moments_μB": {"spins along c": {"Cr": -0.027}, "spins along a": {"Cr": -0.025}}}, "structure": {"cell": {"a": 5.722, "c": 4.871}, "sites": [["Rb", "1a", 0, 0, 0], ["Pb", "1b", "1/3", "2/3", 0.4849], ["Cr", "1c", "2/3", "1/3", 0.3353], ["F", "3d", 0.3487, 0.1429, 0.5472], ["F", "3d", 0.481, 0.481, 0.1286]], "relaxed_in": "r²SCAN+U (U = 1 eV on Cr)", "starting_structure": "a calculated one from the Alexandria database"}, "ground_state": {"method": "r²SCAN+U", "program": "dft", "energy_above_hull_meV_per_atom": 18, "magnetic_order": "ferromagnetic", "kind_of_order_is_decided_in_this_method": false}, "notes_on_the_results": {"notes": ["Spin–orbit coupling is added to the collinear state by second variation. In r²SCAN the spin moments within atomic spheres are Cr 2.37 μB. This calculation leaves out the U, so its moments and gap differ from the ground state's. Without spin–orbit coupling, and on a rough k-mesh, the gap is about 3.5 eV.", "The easy axis comes out as c. Spins at right angles to it, along a, cost 0.041 meV per magnetic atom more, so K = 0.048 MJ/m³. K is less than semilocal functionals usually miss by in an insulator, so which direction is easier isn't settled.", "In meV per magnetic atom, the energy along a less that along c is made of +0.0397 from spin–orbit coupling in second variation and +0.0017 from the dipolar fields between the atoms (without a sample's shape). Half the change in each element's spin–orbit energy is Rb −0.0002, Pb −0.0051, Cr +0.0440, F +0.0002. That splits what two elements cause together equally between them, and would add up to the first part if second order were exact.", "Orbital moments are means over a site's atoms, projected on orthogonalised (Löwdin) atomic orbitals, in second variation, and positive where parallel to the atom's spin.", "The anisotropy field 2|K|/M would be 0.48 T and the hardness 0.97, but no field, magnetic hardness or energy product is given as a value, since K's sign isn't settled.", "The dipolar part is summed over the spin density of the run without spin–orbit coupling. It leaves out each atom's field on itself, taking an atom to be all the points that lie nearest to it. With touching spheres as the atoms, it would be +0.0074 meV per magnetic atom, in place of +0.0017.", "In its projected form, r²SCAN sees the spin density only along the direction that is being tested, so a tilt of the spins away from that direction has no exchange field.", "The finest k-mesh has 640 points, with a smearing of 0.05 eV. The directions are compared by their free energies at that smearing. The PAW data and the cutoff, of 627 eV, are the defaults of the DFT code.", "The remaining notes are on the crystal's structure and ground state.", "The magnetic order is undecided, since the lowest states are too close to rank with confidence.", "The gap depends on the order: in r²SCAN+U and on the same k-points, another state, with opposed spins and no net moment, has a gap that is 0.14 eV wider."]}, "run_times": {"this_property": ["r²SCAN single point (9 atoms, 80 k-points, spin-polarised): 13 s on 4 vCPUs (Intel Xeon).", "NumPy and SciPy, dipolar sum over the spin density: 6 s on 4 vCPUs (Intel Xeon).", "r²SCAN single point with force-theorem magnetic anisotropy, continued from the converged state (9 atoms, 80 k-points, 640-point k-mesh for the non-self-consistent bands, spin-polarised): 98 s on 4 vCPUs (Intel Xeon).", "Together these used 7.8 vCPU-minutes."]}}